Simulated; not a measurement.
{"film": "amorphous In–Zn oxide (In:Zn = 1:2)", "defect": "one N in place of an O", "series": "N atoms in place of O in amorphous In–Zn oxide (In:Zn = 1:2), from site to site", "method": "Plane-wave PAW DFT in our DFT code, at the one k-point (¼, ¼, ¼) and at the film's own fixed lattice. r²SCAN found the structures, with the middle of a smooth cutoff at 330 eV in the searches and then at 540 eV. HSE06, DD-PBE0 and HISS are single points at those structures, at 510 eV. DD-PBE0 has 1/ε∞ = 0.249 of exact exchange, by the film's calculated ε∞, and HISS is a double range-separated hybrid. An even number of electrons was relaxed without spin, and then tested for a lower magnetic state in r²SCAN, but not in the hybrids. \"HSE06, relaxed\" is no single point, but has each structure converged again in HSE06. At each charge DFT relaxed starting structures about the site. Where a first round of those gave a form of the wanted sort, with an even number of electrons, a learned potential proposed more. The lowest form of that sort was taken, which needn't be the lowest in the cell. Where hops were searched, it then settled, step by step, into any lower minimum that it reaches with its charge kept, either over less than 0.2 eV or, if that minimum is no hop away, by a way no higher than its lowest hop. The film wasn't annealed about it. At −1 it's the ion N³⁻ at the chosen O's site, or within 2.5 Å of it. At 0 that N has one hole, and at +1 it's bonded to a neighbouring O, wherever the two then lie. A lone N with two holes, or one that is bonded to several O, wasn't searched. A single hole counts as trapped if two atoms have at least 0.45 of its spin in r²SCAN, by Hirshfeld's moments. r²SCAN tends to spread a hole, and to distort the film too little about it. It may find none where a hybrid would, and the hybrids' single points may bind one too weakly. That, or a missed form, would make the correlation energy U too low. A formation energy has the Fermi level at the same method's conduction edge, counts N from ½N₂ and O from ½O₂ at rest, and has Kumagai and Oba's correction for a charge's images. A level (q/q′) is the Fermi level at which those charges' lowest forms tie. Unless they say otherwise, levels are counted from the same method's conduction edge in the perfect cell, with its atoms at rest, so a positive one is in the band. The valence edge is that cell's highest filled level, and a level under it means that the holes would rather be in the band. Two charges' forms may lie at different places, and what is calculated from both then includes the energy of that move. The edges are from a 2×2×2 mesh through Γ. Electrons that spread over more than a quarter of the atoms are the band's, and give no value. Atoms' charges and spins, lengths and harmonic wavenumbers are r²SCAN's, the last with all but the defect's own atoms held. A free energy adds the ideal gases, those atoms' modes and an O₂'s spin states, less the chosen O's three modes for each O of the film that those atoms include or replace, and no other change in the film's vibrations or edges. To see whether the glass itself had relaxed, each of r²SCAN's forms was undone and relaxed, which can miss a gain. A form one hop away wasn't, and may include one. It's the end of a hop that was recorded, and others may end lower. In, Ga and Zn count as bonded to O, F or N within 2.65, 2.35 and 2.5 Å, and to Cl within 0.35 more. Two anions are bonded within 2.1 Å, or 2.3 with Cl. A metal's count of O leaves out an added O₂. Its bond to O is broken or made if it passes that length by 0.15 Å on both sides. Coordinates are in Å from the middle of the defect's anions, or from the O that has most of a lone hole, as are a form's distances to the chosen site and to other forms. The film's change leaves out any atom that is added or taken out, with its bonds.", "film's_making": "The film is modelled by 7 cubic, periodic and stoichiometric cells of 156 atoms, with no surface and no hydrogen of their own. A learned potential cooled each from a melt, at 10 K/ps from 1,900 to 700 K, at no pressure. 1 more of this film's cells was dropped for beginning to crystallise. r²SCAN relaxed the cells to zero pressure, though a cube keeps a shear stress of about 1 GPa, and aged them: it put a vacancy (neutral, and +2) or a proton at each O, or a hydride beside each metal atom, relaxed, undid that and relaxed again, and kept any form that was over 0.04 eV lower with no O–O or metal–metal bond. A wider search can still find lower ones. A sputtered or ALD film isn't made so, and its structure may differ.", "known_errors": "At 30 sites of ten such defects in three compositions, r²SCAN's search was repeated with up to twice the starts and other random shakes. Of their 55 forms, 51 kept their energy within 0.05 eV. The other four differed by 0.3 to 0.5 eV (20 to 35% of r²SCAN's mean gap), two each way, so a search can miss a lower form. In cells four times as large, relaxed again in r²SCAN at the lower cutoff and with no new search, 55 formation energies moved by 0.13 eV, and 39 levels by 0.12 (root mean squares; both about 9% of that gap). Those of charged added O, of two holes and of two trapped electrons moved by up to 0.5. At the same structures, 16 r²SCAN levels differed in VASP by 0.04 eV, and 47 formation energies by 0.08 (root mean squares; 3 and 6% of that gap). From each method's conduction edge, 27 two-electron levels of added O, and of N, F or Cl in an O's place, lay on average 0.60 eV higher in r²SCAN than in the RPA with G₀W₀'s edge, and 0.42 higher in HSE06 (20 and 14% of G₀W₀'s gap). DD-PBE0's and HISS's differed from the RPA's by 2 and 4% of it (root mean squares).", "lab_check": "No energy or level of this defect in an amorphous film was compared with a measurement, so those and their trends with composition are unchecked. In crystals, the enthalpies of making Zn₃N₂, GaN and InN from their metals' oxides and N₂, with O₂ given off, were compared with measured ones, at 298 K and with r²SCAN's harmonic modes. HSE06's were 8% too low (0.39 eV for each N; a root mean square), which misses our bar of 0.2 eV, DD-PBE0's 8%, r²SCAN's 6% and HISS's 3%. HSE06's changes between metals were off by 22% of the measured changes, within our bar of 50%. In crystalline ZnO, the (0/−1) level's depth under the conduction edge was compared with a measured optical threshold. HSE06's was 45% too shallow (0.95 eV), which misses our bar of 0.3 eV, r²SCAN's 72%, DD-PBE0's 30% and HISS's 27%, though a threshold can overstate a level's depth. There HSE06 puts most of the neutral form's hole on N, as is observed. The level's change between oxides is unchecked. HSE06's gap of amorphous InGaZnO₄ is 21% under measured ones, and DD-PBE0's and HISS's are 8 to 9% over.", "cell": {"atoms": "In24 Zn48 O84", "side_Å": 12.44, "film's_density_g/cm³": 6.17}, "site": "cell 3, site 80 (Zn4), an O that was chosen at random, apart from its cell's others", "that_O_in_the_perfect_film": {"its_metals_(and_how_many_O_each_has)": "Zn at 1.88 Å (4 O), Zn at 1.92 Å (4 O), Zn at 1.94 Å (4 O), Zn at 2.12 Å (6 O)", "Bader_charge_e": -1.27, "electron's_potential_energy_over_the_mean_at_O_eV": 0.1, "atoms_within_3.5_Å_of_it_xyz": "O 0.00 0.00 0.00; Zn -1.22 1.32 0.57; Zn -0.85 -1.04 -1.38; Zn 1.59 -0.53 0.96; Zn 1.01 1.45 -1.17; O 2.64 0.17 -0.67; O -1.02 2.30 -1.29; O 0.10 0.07 -2.86; O -2.55 -1.55 -0.42; O 1.66 0.78 2.48; Zn 1.95 -0.74 -2.32; O 1.64 -2.34 1.64; O 1.42 2.99 0.05; O -0.85 2.75 1.83; Zn 1.10 2.63 1.93"}, "cell's_gap_eV": {"r²SCAN": 0.9, "HSE06": 1.99, "DD-PBE0": 2.67, "HISS": 2.89, "HSE06, relaxed": 2.07}, "calculated_static_permittivity_in_the_correction": 14.1, "charges": [{"charge": "+1", "starting_structures": "42", "it_is": "N bonded to an O", "bonds": ["O–N at 1.590 Å"], "its_anions": [{"atom": "O", "its_metals_(and_how_many_O_each_has)": "Zn at 1.98 Å (4 O), Zn at 2.12 Å (3 O)", "Bader_charge_e": -0.9}, {"atom": "N", "its_metals_(and_how_many_O_each_has)": "Zn at 1.94 Å (3 O), Zn at 1.99 Å (3 O), Zn at 2.00 Å (3 O)", "Bader_charge_e": -0.88}], "from_the_chosen_site_Å": 2.24, "film's_change": {"furthest_move": "O by 0.53 Å", "move_over_0.5_Å": "1 O", "bonds_broken": "1 Zn–O"}, "atoms_within_3.5_Å_xyz": "O -0.61 -0.08 -0.51; N 0.61 0.08 0.51; Zn 1.37 -0.08 -1.27; Zn -0.36 -1.15 1.74; Zn 0.68 2.06 0.75; Zn -1.96 1.32 -0.14; O -1.90 -0.03 2.41; O -1.23 2.67 1.03; In -0.77 -2.26 -2.05; O 1.12 -1.46 -2.65; O -1.12 -2.96 1.16; O -1.96 -0.62 -2.77; O 0.95 3.16 -1.05", "its_own_atoms'_wavenumbers_cm⁻¹": [681, 576, 504, 388, 240, 227], "highest_filled_Kohn–Sham_level,_where_it's_over_the_valence_edge_and_lies_at_the_defect,_from_the_conduction_edge_eV": {"HSE06": -1.81, "DD-PBE0": -2.49, "HISS": -2.67, "HSE06, relaxed": -1.63}, "formation_energy_eV": {"r²SCAN": 4.98, "HSE06": 5.18, "DD-PBE0": 5.49, "HISS": 5.84, "HSE06, relaxed": 5.18}, "of_which_the_images'_correction_in_r²SCAN_eV": 0.08, "to_add_for_a_free_energy_eV": {"against": "1 bar of N₂ and 0.2 bar of O₂", "100 °C": -0.1}}, {"charge": "0", "starting_structures": "8, of which 1 shared their charge with a band, or had no bond to hold it", "its_anions": [{"atom": "N", "its_metals_(and_how_many_O_each_has)": "Zn at 1.88 Å (3 O), Zn at 1.89 Å (3 O), Zn at 1.92 Å (3 O)", "Bader_charge_e": -1.14, "spin": 0.71}], "atoms_with_at_least_0.1_of_the_hole's_spin": [{"atom": "N", "its_metals_(and_how_many_O_each_has)": "Zn at 1.88 Å (3 O), Zn at 1.89 Å (3 O), Zn at 1.92 Å (3 O)", "Bader_charge_e": -1.14, "spin": 0.71, "is_the_defect's_own_atom": true}], "from_the_chosen_site_Å": 0.3, "film's_change": {"furthest_move": "O by 0.18 Å"}, "atoms_within_3.5_Å_xyz": "N 0.00 0.00 0.00; Zn -1.06 1.50 0.41; Zn -0.66 -0.90 -1.52; Zn 1.70 -0.33 0.82; Zn 1.20 1.70 -1.48; O 2.76 0.39 -0.82; O -2.48 -1.41 -0.62; O 0.35 0.38 -2.92; O -0.86 2.50 -1.43; O 1.83 0.99 2.34; O 1.85 -2.15 1.51; Zn 2.13 -0.57 -2.48; O -0.70 2.97 1.65", "formation_energy_eV": {"r²SCAN": 4.47, "HSE06": 4.63, "DD-PBE0": 4.63, "HISS": 4.72, "HSE06, relaxed": 4.62}}, {"charge": "−1", "starting_structures": "25", "it_is": "a nitride ion", "its_anions": [{"atom": "N", "its_metals_(and_how_many_O_each_has)": "Zn at 1.87 Å (3 O), Zn at 1.89 Å (3 O), Zn at 1.89 Å (3 O), Zn at 1.98 Å (4 O)", "Bader_charge_e": -1.47}], "from_the_chosen_site_Å": 0.24, "film's_change": {"furthest_move": "Zn by 1.02 Å", "move_over_0.5_Å": "1 Zn", "bonds_broken": "1 In–O and 2 Zn–O", "bonds_made": "1 Zn–O"}, "atoms_within_3.5_Å_xyz": "N 0.00 0.00 0.00; Zn -1.35 1.13 0.64; Zn 1.35 -0.65 1.14; Zn -0.84 -1.17 -1.22; Zn 0.94 1.48 -0.91; O 2.71 0.19 -0.44; Zn 1.80 -0.73 -2.02; O -1.22 2.26 -1.26; O 0.00 -0.07 -2.89; O -2.65 -1.69 -0.23; O 1.57 0.71 2.64; O -0.92 2.63 1.86; Zn 1.04 2.55 1.99; O 1.53 -2.46 1.82; O 1.41 3.17 0.17", "its_own_atoms'_wavenumbers_cm⁻¹": [699, 618, 478], "highest_filled_Kohn–Sham_level,_where_it's_over_the_valence_edge_and_lies_at_the_defect,_from_the_conduction_edge_eV": {"r²SCAN": -0.21, "HSE06": -1.13, "DD-PBE0": -1.81, "HISS": -1.88, "HSE06, relaxed": -1.2}, "formation_energy_eV": {"r²SCAN": 4.54, "HSE06": 4.37, "DD-PBE0": 4.08, "HISS": 4.12, "HSE06, relaxed": 4.34}, "of_which_the_images'_correction_in_r²SCAN_eV": 0.08, "to_add_for_a_free_energy_eV": {"against": "1 bar of N₂ and 0.2 bar of O₂", "100 °C": -0.04}}], "between_the_charges'_forms_in_r²SCAN_Å": {"+1 and 0": 2.0, "+1 and −1": 2.4, "0 and −1": 0.5}, "levels_from_the_conduction_edge_eV": {"(+1/−1)": {"r²SCAN": -0.22, "HSE06": -0.4, "DD-PBE0": -0.71, "HISS": -0.86, "HSE06, relaxed": -0.42}, "(+1/0)": {"r²SCAN": -0.51, "HSE06": -0.55, "DD-PBE0": -0.86, "HISS": -1.12, "HSE06, relaxed": -0.55}, "(0/−1)": {"r²SCAN": 0.07, "HSE06": -0.26, "DD-PBE0": -0.55, "HISS": -0.6, "HSE06, relaxed": -0.28}}, "those_levels_over_the_valence_edge_eV": {"(+1/−1)": {"r²SCAN": 0.69, "HSE06": 1.59, "DD-PBE0": 1.96, "HISS": 2.03, "HSE06, relaxed": 1.65}, "(+1/0)": {"r²SCAN": 0.4, "HSE06": 1.44, "DD-PBE0": 1.81, "HISS": 1.77, "HSE06, relaxed": 1.51}, "(0/−1)": {"r²SCAN": 0.98, "HSE06": 1.74, "DD-PBE0": 2.12, "HISS": 2.3, "HSE06, relaxed": 1.79}}, "correlation_energy_U,_the_second_electron's_level_less_the_first's_eV": {"r²SCAN": 0.58, "HSE06": 0.29, "DD-PBE0": 0.31, "HISS": 0.53, "HSE06, relaxed": 0.27}, "stablest_of_these_charges_at_the_conduction_edge,_before_any_hop": {"r²SCAN": "0", "HSE06": "−1", "DD-PBE0": "−1", "HISS": "−1", "HSE06, relaxed": "−1"}, "those_methods_agree_on_it": false, "formation_energy_of_this_site's_bare_vacancy,_before_any_settling_elsewhere,_by_charge_eV": {"+2": {"r²SCAN": 2.39, "HSE06": 2.5, "DD-PBE0": 3.12, "HISS": 3.47, "HSE06, relaxed": 2.53}, "0": {"r²SCAN": 3.44, "HSE06": 3.29, "DD-PBE0": 3.3, "HISS": 3.75, "HSE06, relaxed": 3.29}}, "energy_of_filling_it_from_½N₂,_with_electrons_at_the_conduction_edge_eV": {"from charge 0 to −1": {"r²SCAN": 1.1, "HSE06": 1.08, "DD-PBE0": 0.78, "HISS": 0.37, "HSE06, relaxed": 1.06}, "from charge +2 to −1": {"r²SCAN": 2.16, "HSE06": 1.87, "DD-PBE0": 0.96, "HISS": 0.65, "HSE06, relaxed": 1.81}}, "notes": ["At charge −1, in r²SCAN, the highest filled level lies over the conduction edge or within 0.3 eV of it, so in a larger cell the band may take its electrons."], "note_on_the_runs": "A run of rough relaxations has up to four, with the time of all and the steps of the longest.", "run_times": ["rough r²SCAN relaxations of a search, in our DFT code, 30 runs (156 atoms): 92 to 885 s each on 4 vCPUs (AMD EPYC, Intel Xeon).", "relaxations with a learned potential, and not DFT, 2 runs (156 atoms): 5 to 6 s each on one shared H100.", "r²SCAN relaxation and single point, in our DFT code, 4 runs (156 atoms): 125 to 344 s each on 8 vCPUs (AMD EPYC, Intel Xeon).", "single points in HSE06, DD-PBE0, HISS, with the search for lower states, in our DFT code, 3 runs (156 atoms): 41 to 100 s each on one H100.", "HSE06 relaxation and single point, in our DFT code, 3 runs (156 atoms): 24 to 51 s each on one H100.", "r²SCAN force constants by finite differences, in our DFT code, 3 runs (156 atoms): 174 to 706 s each on 8 vCPUs (AMD EPYC, Intel Xeon).", "the molecule N₂ in each method, with its modes, in our DFT code (2 atoms): 270 s on 8 vCPUs (AMD EPYC).", "the molecule O₂ in each method, in our DFT code (2 atoms): 65 s on one H200.", "rough r²SCAN relaxations of a search, in our DFT code (156 atoms): 36 s on 8 vCPUs (AMD EPYC).", "single points in HSE06, DD-PBE0, HISS, with the search for lower states, in our DFT code (156 atoms): 35 s on one H200.", "HSE06 relaxation and single point, in our DFT code (156 atoms): 18 s on one H200.", "single points in r²SCAN, HSE06, DD-PBE0, HISS, with the search for lower states, in our DFT code (156 atoms): 93 s on one H200.", "single points in HSE06, with the search for lower states, in our DFT code (156 atoms): 37 s on one H200."]}